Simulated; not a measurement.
{"formula": "Y3Au2Ga3", "space_group": "Cmcm", "property": "orbital make-up of the electronic states", "method": {"name": "r²SCAN, with Löwdin's projections of the states", "program": "our DFT code", "known_error": "In our tests on 61 crystals, our DFT code and VASP agreed within 0.05 eV on a centre and 1 point on a share nine times in ten, but another choice of orbitals often changes a share by 10 to 60% of itself, and typically moves a centre by 0.1 eV, or by 0.3 for an early metal's d and 0.7 for a metal's p."}, "notes": ["Our DFT code projects the states on free atoms' orbitals, made orthogonal by Löwdin's method, and our own script averages over energy, so counts and shares are approximate.", "A shell's centre is the mean energy of the middle 80% of its filled states, over all its element's atoms, and its marks are the means around their 10% and 90% points. Its count includes its share of the bonds, so a formally empty shell has one too.", "Energies are from the Fermi level, and states are counted down to −12 eV, or −17 for Y 4d, Ga 4s and Ga 4p. A shell may have gaps between its marks, so its centre is a mean and needn't be a level. Weight in a distant band can pull a mark far out, and the centre too.", "Densities of states are of both spins, and are converged to about 5%, except beside narrow peaks and in dips. Those at the Fermi level are averaged over about 0.1 eV, so beside a steep edge they take in its tail.", "The rest of the states lies in shells that aren't named, such as most elements' outer s, or in no orbital, as between the atoms. Most metals' empty p shells aren't projected on, so their neighbours' counts and shares take in part of that weight.", "The d shell of Y is wide enough to take in part of the neighbours' states, so its weight in the filled states and at the Fermi level can be too high.", "These states are calculated without spin–orbit coupling, which would split Au 5d."], "structure": {"cell": {"a": 4.409, "b": 10.595, "c": 14.665}, "sites": [["Y", "4c", 0, 0.136, 0.25], ["Y", "8f", 0, 0.4067, 0.1089], ["Au", "8f", 0, 0.3023, 0.6046], ["Ga", "4c", 0, 0.8492, 0.25], ["Ga", "8f", 0, 0.1118, 0.0359]], "relaxed_in": "r²SCAN", "starting_structure": "a calculated one from the Alexandria database"}, "values": {"filled_shells": {"Y 4d": {"electrons_per_atom": 2.0, "centre_eV": -2.28, "lower_mark_eV": -6.5, "upper_mark_eV": -0.3}, "Au 5d": {"electrons_per_atom": 9.5, "centre_eV": -5.2, "lower_mark_eV": -6.0, "upper_mark_eV": -4.2}, "Ga 4s": {"electrons_per_atom": 1.2, "centre_eV": -6.51, "lower_mark_eV": -8.7, "upper_mark_eV": -2.4}, "Ga 4p": {"electrons_per_atom": 2.6, "centre_eV": -2.36, "lower_mark_eV": -6.1, "upper_mark_eV": -0.4}}, "states_at_the_fermi_level_per_eV_per_atom": 0.42, "mean_states_per_eV_per_atom_in_ranges_from_the_fermi_level": {"−1.5 to 0 eV": 0.62, "−0.3 to 0 eV": 0.51, "0 to 0.3 eV": 0.38, "0 to 1.5 eV": 0.48}, "shares_at_the_fermi_level_percent": {"Y 4d": 53, "Ga 4p": 33, "Au 5d": 5, "Ga 4s": 2, "the rest": 8}, "states_at_the_fermi_level_per_eV_per_atom_of_its_element": {"Y 4d": 0.6, "Au 5d": 0.086, "Ga 4s": 0.017, "Ga 4p": 0.37}}, "ground_state": {"method": "r²SCAN", "program": "our DFT code", "energy_above_hull_meV_per_atom": 20, "magnetic_order": "none"}, "notes_on_the_results": {"notes": ["Within 1.5 eV of the Fermi level the density of states, per eV and atom and averaged over about 0.1 eV, is highest (0.84) at +0.75 eV. It stays above half of that from +0.53 to +1.13 eV. Within 1.5 eV of the Fermi level it is lowest (0.20) at +1.45 eV."]}, "run_times": {"this_property": ["Our DFT code, r²SCAN single point with density of states (16 atoms, 243 k-points, 1,280-point k-mesh for the density of states): 68 s on 16 vCPUs (AMD EPYC)."]}}